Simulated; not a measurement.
{"formula": "Zr4O5N2", "space_group": "P1", "property": "relaxed structure and formation energy", "method": {"name": "r²SCAN", "program": "dft", "known_error": "On oxides and halides in our tests, it missed measured formation enthalpies by 0.07 eV per atom and volumes by 1% on average. Its competing phases and elements may have used any of our builds. Put on one zero, their energies agreed within 0.13 meV per atom in nine of ten, but about one magnetic run in fifty ended in another state."}, "notes": ["A learned potential took the relaxation's first steps, and DFT finished it. No distortion of lower symmetry was looked for, except any that an order of spins or orbitals brings, so the crystal may be unstable against one.", "The hull is built from a list of measured and predicted phases of these elements, in the same method. Most of those were relaxed by a learned potential and then loosely by DFT, which in a few left the potential's cell as it was.", "In our tests the cohesive energies of 22 transition metals missed by 0.4 eV per atom on average, and a compound carries its elements' errors in proportion.", "A label such as Zr1 counts that element's sites, in the structure's order.", "The formation energy is relative to ω-Zr (lower in r²SCAN than its usual form), O₂ molecules and N₂ molecules.", "The relaxed crystal is itself among the listed phases, one from the Materials Project.", "The gap in r²SCAN is typically 20 to 30% too narrow, by our tests."], "values": {"formation_energy_eV_per_atom": -3.118, "energy_above_hull_meV_per_atom": 16, "cohesive_energy_eV_per_atom": 7.35, "band_gap_eV": 2.55, "gap_is_direct": false, "least_direct_gap_eV": 2.76, "density_g_per_cm3": 5.97, "volume_Å3_per_atom": 11.96, "magnetic_order": "none", "dimensions_of_bonding": 3, "is_polar": true, "nearest_neighbours_Å": {"Zr–N": 2.09, "Zr–O": 2.1}, "neighbours": {"Zr1, Zr11, Zr14 and Zr15": "5 O at 2.13 to 2.29 Å and 2 N at 2.13 to 2.23 Å", "Zr2, Zr4 and Zr8": "6 O at 2.10 to 2.29 Å and 1 N at 2.13 to 2.21 Å", "Zr3 and Zr9": "2 N at 2.13 to 2.20 Å and 5 O at 2.14 to 2.29 Å", "Zr5": "4 O at 2.11 to 2.25 Å and 2 N at 2.11 Å", "Zr6, Zr10 and Zr12": "4 O at 2.14 to 2.24 Å and 3 N at 2.18 to 2.28 Å", "Zr7": "6 O at 2.19 to 2.36 Å and 2 N at 2.22 Å [distorted ZrO₆N₂ cube]", "Zr13": "3 N (1 at 2.09, 1 at 2.11 and 1 at 2.17 Å) and 3 O (1 at 2.15 and 2 at 2.22 Å)", "Zr16": "7 O at 2.15 to 2.36 Å and 1 N at 2.18 Å [distorted ZrO₇N cube]", "O1, O3, O6, O7, O14, O18 and O20": "4 Zr at 2.11 to 2.36 Å", "O2, O4, O10, O11 and O13": "4 Zr at 2.11 to 2.28 Å", "O5, O8, O9, O12, O17 and O19": "4 Zr at 2.10 to 2.26 Å", "O15": "4 Zr at 2.16 to 2.25 Å", "O16": "4 Zr at 2.21 to 2.36 Å", "N1, N2, N3, N4, N5 and N7": "4 Zr at 2.11 to 2.28 Å", "N6 and N8": "4 Zr at 2.09 to 2.20 Å"}, "shortest_distances_of_other_pairs_Å": {"Zr–Zr": 3.25}, "lowest_mixture_of_other_formulas": [{"formula": "ZrO2", "space_group": "P2_1/c", "share_of_atoms": 0.545, "formation_energy_eV_per_atom": -3.742, "structure_is_from": "the Materials Project"}, {"formula": "Zr2ON2", "space_group": "P1", "share_of_atoms": 0.455, "formation_energy_eV_per_atom": -2.404, "structure_is_from": "the Materials Project"}], "energy_above_that_mixture_meV_per_atom": 16}, "structure": {"cell": {"a": 8.804, "b": 8.804, "c": 8.815, "alpha": 109.39, "beta": 109.39, "gamma": 109.56}, "sites": [["Zr", "1a", 0, 0, 0], ["Zr", "1a", 0.0015, 0.7685, 0.2519], ["Zr", "1a", 0.0281, 0.4878, 0.5382], ["Zr", "1a", 0.0568, 0.2993, 0.833], ["Zr", "1a", 0.2488, 0.252, 0.5391], ["Zr", "1a", 0.273, 0.5584, 0.3076], ["Zr", "1a", 0.288, 0.7914, 0.0393], ["Zr", "1a", 0.2989, 0.0612, 0.8347], ["Zr", "1a", 0.4873, 0.0309, 0.5381], ["Zr", "1a", 0.503, 0.788, 0.7694], ["Zr", "1a", 0.5379, 0.5461, 0.0834], ["Zr", "1a", 0.5554, 0.2745, 0.3045], ["Zr", "1a", 0.7394, 0.7427, 0.5331], ["Zr", "1a", 0.7599, 0.9974, 0.2457], ["Zr", "1a", 0.7865, 0.5085, 0.7643], ["Zr", "1a", 0.7923, 0.2803, 0.0394], ["O", "1a", 0.0018, 0.0041, 0.7553], ["O", "1a", 0.0117, 0.7609, 0.0137], ["O", "1a", 0.0175, 0.5569, 0.3073], ["O", "1a", 0.0358, 0.0388, 0.268], ["O", "1a", 0.0531, 0.5257, 0.801], ["O", "1a", 0.2237, 0.9879, 0.5374], ["O", "1a", 0.2444, 0.7843, 0.7572], ["O", "1a", 0.2617, 0.7941, 0.2789], ["O", "1a", 0.2911, 0.5468, 0.068], ["O", "1a", 0.3023, 0.3037, 0.8093], ["O", "1a", 0.4898, 0.4929, 0.3008], ["O", "1a", 0.5225, 0.0547, 0.8013], ["O", "1a", 0.55, 0.2985, 0.0689], ["O", "1a", 0.5597, 0.0277, 0.3173], ["O", "1a", 0.7324, 0.7338, 0.7791], ["O", "1a", 0.748, 0.5191, 0.0041], ["O", "1a", 0.7624, 0.018, 0.0095], ["O", "1a", 0.7844, 0.2536, 0.7666], ["O", "1a", 0.7914, 0.261, 0.2778], ["O", "1a", 0.9879, 0.2282, 0.5414], ["N", "1a", 0.0494, 0.2828, 0.0686], ["N", "1a", 0.28, 0.4998, 0.5374], ["N", "1a", 0.2821, 0.049, 0.0668], ["N", "1a", 0.4986, 0.2853, 0.5411], ["N", "1a", 0.5146, 0.7539, 0.0061], ["N", "1a", 0.5351, 0.81, 0.5394], ["N", "1a", 0.7858, 0.7855, 0.32], ["N", "1a", 0.8061, 0.535, 0.5391]], "relaxed_in": "r²SCAN", "before_relaxation": {"source": "a calculated one from the Materials Project", "space_group": "P1", "cell": {"a": 8.896, "b": 8.897, "c": 8.907, "alpha": 109.37, "beta": 109.37, "gamma": 109.58}, "sites": [["Zr", "1a", 0, 0, 0], ["Zr", "1a", 0.0008, 0.7684, 0.2519], ["Zr", "1a", 0.0278, 0.4863, 0.5389], ["Zr", "1a", 0.0573, 0.2996, 0.8347], ["Zr", "1a", 0.2494, 0.2526, 0.5399], ["Zr", "1a", 0.273, 0.5597, 0.3094], ["Zr", "1a", 0.2892, 0.793, 0.0396], ["Zr", "1a", 0.2991, 0.0623, 0.8369], ["Zr", "1a", 0.4857, 0.0308, 0.539], ["Zr", "1a", 0.5023, 0.788, 0.7695], ["Zr", "1a", 0.5391, 0.5473, 0.0853], ["Zr", "1a", 0.5557, 0.2745, 0.3059], ["Zr", "1a", 0.7392, 0.7427, 0.5334], ["Zr", "1a", 0.7591, 0.9962, 0.2455], ["Zr", "1a", 0.7865, 0.5081, 0.7639], ["Zr", "1a", 0.7937, 0.2814, 0.0402], ["O", "1a", 0.0019, 0.0046, 0.7558], ["O", "1a", 0.0123, 0.7611, 0.0144], ["O", "1a", 0.0171, 0.5567, 0.3083], ["O", "1a", 0.0364, 0.0394, 0.269], ["O", "1a", 0.0522, 0.5252, 0.8015], ["O", "1a", 0.224, 0.9879, 0.5383], ["O", "1a", 0.2451, 0.7849, 0.761], ["O", "1a", 0.2614, 0.7936, 0.2799], ["O", "1a", 0.2911, 0.5474, 0.0686], ["O", "1a", 0.3024, 0.3041, 0.8096], ["O", "1a", 0.4895, 0.4929, 0.3012], ["O", "1a", 0.522, 0.054, 0.8018], ["O", "1a", 0.5496, 0.2983, 0.0692], ["O", "1a", 0.558, 0.0261, 0.3162], ["O", "1a", 0.7329, 0.7345, 0.7807], ["O", "1a", 0.7481, 0.5197, 0.0054], ["O", "1a", 0.7624, 0.0187, 0.0109], ["O", "1a", 0.7841, 0.2533, 0.7679], ["O", "1a", 0.7906, 0.261, 0.2789], ["O", "1a", 0.9878, 0.2285, 0.542], ["N", "1a", 0.0496, 0.2832, 0.07], ["N", "1a", 0.2804, 0.5006, 0.5386], ["N", "1a", 0.2817, 0.0502, 0.0685], ["N", "1a", 0.499, 0.2855, 0.5415], ["N", "1a", 0.5151, 0.7529, 0.0064], ["N", "1a", 0.5351, 0.8102, 0.5402], ["N", "1a", 0.7863, 0.7865, 0.3215], ["N", "1a", 0.8063, 0.5356, 0.5398]]}}, "notes_on_the_results": {"notes": ["Through its 3 to 7 O and 1 to 3 N, each Zr shares edges with 6 to 12 Zr, and corners with 0 to 6 Zr.", "Another structure of this formula, one from the Materials Project in space group I4cm, lies 15 meV per atom below the crystal. That structure has a formation energy of −3.133 eV per atom and 12.0 Å³ per atom, and is listed with 44 atoms in its primitive cell. On its own mesh of k-points, that structure's gap is 2.8 eV in r²SCAN.", "No moments survive from a start with parallel spins.", "The band gap is indirect, from the zone-boundary point k = (0.5, −0.5, 0.5) to Γ. The least direct gap lies at Γ. Here k is in the reciprocal axes of the conventional cell."]}, "run_times": {"relaxation_and_ground_state": ["The learned potential PET-MAD, first guess at the structure, which DFT may not use (44 atoms): 18 s on 4 vCPUs (AMD EPYC).", "r²SCAN single point, 2 runs (44 atoms): 34 s (3×3×3 k-mesh, spin-polarised) and 54 s (96 k-points) on 16 vCPUs (AMD EPYC).", "r²SCAN relaxation (44 atoms, 3×3×3 k-mesh, 6 steps): 34 s on 16 vCPUs (AMD EPYC).", "r²SCAN single point with band energies, 2 runs (44 atoms, 3×3×3 k-mesh): 23 s (bands at 33 k-points) and 68 s (bands at 127 k-points) on 16 vCPUs (AMD EPYC).", "Together these used 58 vCPU-minutes."]}}